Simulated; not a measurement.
{"formula": "HfZrBiSb", "space_group": "P-6m2", "property": "Bader charges", "method": {"name": "r²SCAN+rVV10, with Bader's analysis of the density", "program": "our DFT code", "known_error": "In our tests on over 100 crystals, our DFT code's and VASP's mean charges of an element differed by 0.01 e in the median, and by about 0.3 e at most, in perchlorates, where our DFT code's match a calculation with all the electrons."}, "notes": ["A Bader charge is not an oxidation state: in a salt it's usually smaller, and in an alloy it also counts how the atoms share the space.", "Our own script averages the atoms' charges, and gives any maximum of the density on a bond between two like atoms of a non-metal or metalloid to those atoms.", "Electrons between the atoms, as in an electride, count as an atom's unless the density has a maximum there.", "The values leave out spin–orbit coupling."], "values": {"mean_charges_e": {"Hf": 1.46, "Zr": 1.41, "Bi": -1.25, "Sb": -1.62}, "mean_basin_volumes_Å3": {"Hf": 16.4, "Zr": 16.7, "Bi": 34.9, "Sb": 32.5}}, "structure": {"cell": {"a": 4.139, "c": 13.549}, "sites": [["Hf", "2g", 0, 0, 0.3657], ["Zr", "2h", "1/3", "2/3", 0.1378], ["Bi", "1a", 0, 0, 0], ["Bi", "1d", "1/3", "2/3", 0.5], ["Sb", "2i", "2/3", "1/3", 0.2538]], "relaxed_in": "r²SCAN+rVV10", "starting_structure": "a calculated one from the Open Quantum Materials Database"}, "ground_state": {"method": "r²SCAN+rVV10", "program": "our DFT code", "energy_above_hull_meV_per_atom": 71, "magnetic_order": "none"}, "run_times": {"this_property": ["Our DFT code, r²SCAN+rVV10 single point with Bader charges (8 atoms, 576 k-points): 68 s on 4 vCPUs (Intel Xeon)."]}}